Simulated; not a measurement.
{"material": "an amorphous solid of 100.0% C by atoms, at 2.3 g/cm³", "nominal_atomic_percent": {"C": 100.0}, "how_its_cells_were_made": "Learned potentials (NEPs) cooled 6 melts of about 100 atoms (starting temperature 5000 to 6500 K) at 170 to 230 K/ps, at the stated density. Of several coolings of each, the amorphous one of lowest energy was annealed by the learned potential PET-MAD. The amorphous ones were 4 from NEP89. VASP, in r²SCAN+rVV10 without spin, then relaxed each glass's atoms at 0 K. Springs hindered gas molecules from forming while it was hot. The density is an input. So fast a quench leaves far more dangling bonds than a real film has, and the composition may really crystallise or unmix.", "cell": "Number 4 of 4. One cell's values scatter about the glass's.", "atoms_in_the_cell": {"C": 100}, "structure": {"method": "A learned potential's quench, last relaxed in r²SCAN+rVV10 by our DFT code.", "cubic_cell_side_angstrom": 9.536, "positions_angstrom": {"C": [[2.91, 0.09, 2.18], [8.51, 7.62, 2.06], [0.38, 2.14, 3.04], [2.29, 5.8, 7.53], [6.49, 7.39, 8.12], [2.11, 0.46, 1.0], [6.71, 2.68, 6.99], [5.7, 5.03, 0.47], [4.44, 4.18, 2.5], [3.95, 0.8, 7.39], [6.69, 0.39, 8.44], [9.2, 0.73, 8.35], [5.81, 2.06, 2.28], [8.19, 7.78, 3.46], [7.59, 7.94, 1.07], [0.69, 2.64, 1.62], [6.25, 1.26, 4.82], [1.92, 8.76, 5.08], [7.69, 7.24, 9.22], [4.48, 2.77, 4.29], [0.46, 7.97, 6.47], [6.91, 9.14, 1.41], [1.11, 1.02, 3.78], [7.11, 5.19, 7.03], [5.22, 6.41, 2.58], [8.09, 5.64, 0.15], [3.35, 7.3, 9.24], [8.39, 3.97, 2.52], [1.71, 6.07, 3.78], [6.33, 5.85, 3.3], [5.78, 6.73, 5.69], [6.03, 1.8, 0.86], [0.79, 0.14, 4.89], [9.39, 9.12, 5.84], [3.04, 9.03, 4.35], [3.26, 3.07, 6.85], [2.67, 5.53, 2.93], [1.57, 7.57, 5.69], [3.84, 8.54, 1.89], [3.08, 0.06, 9.51], [9.25, 4.83, 0.27], [2.04, 4.57, 8.41], [6.66, 6.23, 4.64], [3.28, 6.96, 7.87], [8.8, 2.97, 3.55], [9.49, 1.96, 7.82], [1.27, 7.49, 1.08], [4.1, 8.04, 4.25], [8.08, 5.98, 5.0], [0.29, 7.05, 2.0], [3.09, 5.81, 1.59], [0.52, 6.5, 3.31], [7.28, 4.98, 2.41], [6.39, 1.83, 8.04], [9.34, 2.96, 7.08], [7.11, 2.38, 5.53], [4.64, 8.97, 7.37], [4.82, 1.82, 5.22], [7.12, 9.52, 5.15], [6.3, 1.17, 3.24], [0.08, 9.19, 9.21], [2.4, 5.33, 6.12], [3.03, 4.04, 5.86], [4.55, 7.41, 5.53], [8.88, 6.71, 4.12], [9.31, 3.79, 1.36], [6.55, 0.55, 0.46], [0.8, 5.13, 8.9], [3.54, 3.79, 4.59], [6.51, 4.05, 7.58], [4.6, 5.31, 1.54], [6.41, 6.51, 7.06], [7.41, 8.84, 3.89], [2.48, 0.44, 3.41], [3.48, 4.56, 3.44], [5.93, 2.61, 9.21], [6.98, 5.26, 0.99], [6.87, 0.01, 2.8], [8.72, 8.15, 8.49], [0.1, 7.34, 7.63], [5.84, 8.74, 7.98], [8.05, 9.47, 7.76], [5.84, 3.98, 8.89], [1.06, 8.88, 0.57], [8.05, 9.41, 6.22], [8.2, 5.04, 6.09], [3.8, 8.46, 0.42], [0.88, 6.23, 8.03], [5.02, 3.03, 2.93], [3.92, 7.75, 6.89], [2.32, 2.15, 8.97], [2.51, 6.75, 0.79], [4.04, 1.87, 6.48], [2.57, 3.31, 8.15], [4.47, 7.67, 2.9], [1.95, 6.22, 5.22], [3.08, 0.97, 8.49], [1.65, 1.91, 0.7], [8.87, 3.76, 6.07], [8.21, 2.96, 4.94]]}}, "density": {"method": "It's an input.", "g_per_cm3": 2.3}, "pressure": {"method": "The static pressure at that density, in r²SCAN+rVV10 by our DFT code.", "known_error": "It was within 1.5 GPa of VASP's in 19 films. It depends on the quench, and isn't a prediction of a deposited film's stress.", "gpa": -6.9}, "thermal_conductivity": {"method": "Calculated by the harmonic theory of Allen and Feldman, in r²SCAN+rVV10 without spin, by our plane-wave PAW DFT code. That relaxed the cell's atoms again at its volume, to 0.003 eV/Å, and found its force constants by perturbation theory, at 500 eV and the k-point (¼, ¼, ¼). They were interpolated to 4×4×4 wavevectors. The long-ranged forces of the Born charges are left out in this cell, where the filled and empty levels at that k-point, which may be a defect's, lie within 0.5 eV, and the levels there are smeared by 0.05 eV. A mode's diffusivity sums its couplings to the others by the heat flux, and we gave that sum's delta function a Gaussian's standard deviation of 2.6 meV, which is four spacings of the lower half of the modes. The modes have Bose–Einstein statistics, and the structure is frozen at every temperature. Anharmonicity, the long free paths of sound waves, any electrons' heat and a film's interfaces are left out.", "known_error": "It failed its check, and can read far too low. For 17 films of silicon nitride, silicon and carbon at room temperature, it gave a median 0.7 of the measured value, and 0.4 to 1.0 for eight in ten. It told them apart no better than one constant does. Hydrogenated silicon came out at a third of the measured value, and a bulk diamond-like carbon at under a tenth. Three carbon films read 0.8 to 1.5 at room temperature, and 0.4 to 0.9 at 100 K.", "cautions": ["Some of these results are doubtful; see the notes after them."], "at_300_k_w_per_m_k": 1.94, "along_x_y_and_z_at_300_k_w_per_m_k": [1.35, 2.06, 2.41], "by_temperature_w_per_m_k": {"100 K": 0.47, "150 K": 0.87, "200 K": 1.27, "250 K": 1.63, "300 K": 1.94, "400 K": 2.41, "500 K": 2.72, "600 K": 2.93}, "notes_on_the_results": {"cautions": ["In this cell, halving or doubling the Gaussian changes the value at 100 K by 18%."]}}, "notes_on_the_results": {"remarks": ["2 of the 6 melts ended with crystallites or stacked layers, and are left out."]}, "run_times": ["r²SCAN+rVV10 relaxation, perturbation theory and Allen–Feldman sums in our DFT code (100 atoms): 349 s on 16 vCPUs (AMD EPYC)."]}